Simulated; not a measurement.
{"formula": "TiSn7O16", "space_group": "Immm", "property": "point defect", "of": {"defect": "Mn on Sn's site", "site": ["Sn", "2c", 0.5, 0.5, 0]}, "method": {"name": "r²SCAN supercell at one k-point, searched from several starting structures in PBEsol, relaxed in VASP, given its energies by single points in our DFT code, corrected for its size, and set against HSE06's band edges", "program": "VASP 6.6.1 for the supercells' structures, with our DFT code for their energies, our DFT code for the band edges and the permittivity, and pydefect 0.10.1 for the correction", "known_error": "Twenty-nine levels of Ti to Cu, nearly all in tetrahedral semiconductors, were 0.2 eV from measured ones on average, but both in gaps of over 3.5 eV were 0.8 too high; formation energies were 0.5 eV off for Schottky and Frenkel pairs, nearly all in halides, and a like calculation of neutral oxygen vacancies was 0.8 eV off. All those tests but the oxygen vacancies' had VASP's energies for the supercells, and not our DFT code's. The cells weren't relaxed again in our DFT code, which would usually change the energies only slightly. A capture's relaxation and emission peak are more sensitive to that."}, "notes": ["O₂ is taken as no richer than at 1000 K and 1 bar, and all else is at 0 K.", "The remaining notes are on the crystal's structure and ground state.", "The gap in r²SCAN is typically 20 to 30% too narrow, by our tests."], "structure": {"cell": {"a": 6.7, "b": 6.708, "c": 12.692}, "sites": [["Ti", "2a", 0, 0, 0], ["Sn", "2c", 0.5, 0.5, 0], ["Sn", "4i", 0, 0, 0.2474], ["Sn", "4j", 0.5, 0, 0.1236], ["Sn", "4j", 0.5, 0, 0.3757], ["O", "4e", 0.2988, 0, 0], ["O", "4f", 0.1955, 0.5, 0], ["O", "8l", 0, 0.1904, 0.1189], ["O", "8l", 0, 0.1944, 0.374], ["O", "8m", 0.3058, 0, 0.2499]], "relaxed_in": "r²SCAN", "starting_structure": "an ordered model of a disordered alloy, made by putting other elements into a structure from the Materials Project or the Crystallography Open Database and relaxing it with the learned potential PET-OMat"}, "values": {"host_band_gap_eV": 3.39, "stable_charges": [0, -1], "transition_levels": [{"charges": "0/-1", "above_valence_band_eV": 3.06, "below_conduction_band_eV": 0.32}], "formation_energy_with_fermi_level_at_valence_band_top_eV": {"+1": 0.66, "0": 0.54, "-1": 3.6}, "formation_energy_with_fermi_level_in_mid_gap_eV": 0.54, "growth_for_these_energies": {"favours_the_defect": "most", "chemical_potentials_from_elements_at_0_K_eV": {"Mn": -2.72, "Sn": -2.29}, "in_equilibrium_with": ["the phases into which the crystal would decompose, in its place", "solid TiO₂ from the Materials Project", "solid MnSnO₄ from our own calculations"]}, "unpaired_electrons": {"0": 3, "-1": 4}, "capture_of_a_carrier": {"charge_before": -1, "captures": "hole", "zero_phonon_line_eV": 3.06, "relaxation_energy_eV": 0.86, "mean_phonon_energy_meV": 77, "huang_rhys_factor": null, "classical_barrier_to_nonradiative_capture_eV": null, "emission_peak_if_radiative_eV": 2.21, "emission_width_at_300_K_eV": 0.64}}, "ground_state": {"method": "r²SCAN", "program": "our DFT code", "energy_above_hull_meV_per_atom": 15, "magnetic_order": "none"}, "notes_on_the_results": {"notes": ["Charges from +3 to −1 were calculated, in a supercell of 96 atoms whose images lie 9.5 Å apart. There, at one mean-value k-point, away from Γ, VASP relaxed 28 defect structures with PBEsol, and then, with r²SCAN, the best at each charge that the defect held. A relaxation stops, often at its first step in the second functional, once it is predicted to gain under 4 meV more in the first or 8 meV in the second, and that gain is counted. One that runs out of steps may have up to 50 meV left. The size correction (after Kumagai and Oba) uses a static permittivity of 13.3 to 18.1 by axis. Of the two sites on which it settled, it is on the one that is lowest at a charge of +3, by 0.01 eV in PBEsol. Its other charges were started only there, and on another site its levels may differ. Of the four sites that Sn has, only three were calculated.", "Aligned by the mean electrostatic potential, HSE06's valence-band top lies 0.86 eV below r²SCAN's, and its conduction-band bottom 0.18 eV above r²SCAN's, whose gap is 2.35 eV with the supercell's settings. These values leave out spin–orbit coupling, which hardly changes the ground state's gap. Unless it is said below, a deep level stays put while those edges move, so its depth changes by that edge's shift.", "The formation energies and levels are from single points in our DFT code with r²SCAN, at the same k-point, on the structures that VASP relaxed: the perfect cell's and the defect's at charges of +1, 0 and −1. The elements' energies are our DFT code's too, as the chemical potentials are. The structures, the spins, the orbitals that decide which states count and the relaxation that follows a capture are VASP's. So are r²SCAN's own gap and band edges above, and the energy by which the perfect crystal traps a carrier, which therefore compares only roughly with the energies here.", "No positive state was found to be stable in the gap (though the crossing (+1/0) lies only 0.12 eV inside the valence band).", "At a charge of 0, with three unpaired electrons and 97% of the atoms' spin on one Mn, it has 6 O at 1.92 Å, where Sn had 6 O at 2.06 Å. At a charge of −1, with four unpaired electrons and 93% of the atoms' spin on one Mn, it has 6 O at 1.98 to 2.06 Å, where Sn had 6 O at 2.06 Å.", "These energies put the crystal 15 meV per atom above its competing phases of other formulas, which is within the functional's error, so it is taken as level with them, which narrows the chemical potentials' range or fixes them.", "At a charge of −1 the defect can capture a hole from the valence-band top, which frees 3.06 eV. The atoms then move, by 1.2 amu^½ Å in mass-weighted distance, and give 0.86 eV to phonons, so the emission peaks at 2.21 eV. Of that relaxation, 0.30 eV is the correction for the cell's size, mostly for the ions' polarisation beyond it. The motion and its forces are only those within the cell. By the forces that set off that motion, the phonons' mean energy is 77 meV. That makes the band 0.61 eV wide at half its height in the cold, and 0.64 eV at 300 K. The classical barrier to capture and the Huang–Rhys factor are too sensitive to the small forces that were left on the initial structure to be given. Any error in HSE06's gap passes into these energies. Stiff modes rule the phonons' mean energy, so a Huang–Rhys factor made from it would be a lower bound. This isn't the light of a transition within Mn's own d or f shells, which wasn't calculated. The hole is taken from its band's edge, though by this method it first traps itself in this crystal, by 0.30 eV, which would lower the zero-phonon line by as much. In our tests in GaN, this method's emission peaks were 0.15 to 0.9 eV too low.", "At a charge of −1 at least one starting structure didn't settle, or rearranged the whole cell, and is left out. It didn't settle on every site, so a lower one may have been missed. Where Mn has a partly filled d or f shell, its levels are less sure, since r²SCAN misplaces such a shell.", "At a charge of +1, where it isn't stable, the last carriers may be the band's own, which only so small a cell holds near the defect. By this method, the last electron at a charge of −1 is bound hardly more deeply, if at all, than one that traps itself in the perfect crystal, which gains 0.21 eV with its self-interaction avoided. So it may belong or pass to the host, and that charge may not be stable. Only the nearest neighbours are listed, so longer bonds may be left out. In such a compound of Ti, HSE06's gap may be too wide as well as too narrow, and the levels' depths err with it. The edges' error also passes into the formation energies of charged states, and of those with a shallow or localised carrier."]}, "run_times": {"this_property": ["Our DFT code, r²SCAN single point, 5 runs: from 19 s (24 atoms, 32 k-points) to 65 s (96 atoms, 1 k-point) on 4 vCPUs (Intel Xeon), summing to 3.9 min.", "Our DFT code, HSE06 single point (24 atoms, 32 k-points): 62 s on 16 vCPUs (AMD EPYC).", "Our DFT code, r²SCAN single point with band energies (24 atoms, 75 k-points, bands at 4 k-points): 23 s on 4 vCPUs (Intel Xeon).", "Our DFT code, r²SCAN DFPT Γ-point phonons, permittivity and Born charges with their ground state (24 atoms, 72 k-points, further k-points of its own for the field's response): 95 s on 16 vCPUs (AMD EPYC).", "pydefect, finite-size charge corrections, 26 runs: 2 to 4 s each on 4 vCPUs, summing to 66 s.", "Its runs, timed or not, include those on the perfect crystal, and any on an element, but not those behind its hull of competing phases."]}}